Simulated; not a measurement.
{"formula": "Cs2Mn2Cl7", "space_group": "Cmmm", "property": "magnetic ground state among collinear orders", "method": {"name": "r²SCAN+U+rVV10 (U = 1.7 eV on Mn)", "program": "dft", "known_error": "On oxides and halides with a U in our tests, it told rightly whether a magnet has a net moment or is an antiferromagnet in 158 of 184, missed measured ordered moments by 0.3 μB on average, and gave an order to 10 of 11 that really have none. Its competing phases and elements may have used any of our builds. Put on one zero, their energies agreed within 0.13 meV per atom in nine of ten, but about one magnetic run in fifty ended in another state."}, "notes": ["The moments are spins alone, and a site's is that within a sphere whose radius is about 0.4 of its atom's shortest bond."], "caution": "Some of these results are doubtful; see the notes after them.", "values": {"magnetic_order": "antiferromagnetic", "kind_of_order_is_decided_in_this_method": true, "net_moment_μB_per_formula_unit": 0.0, "site_moments_μB": {"Mn": [4.05, -4.05]}, "list_of_orders": [{"order": "the ground state's order (spins opposed in all of the Mn–Mn pairs at 4.23 Å, none at 4.75 Å, all at 4.94 Å and none at 7.61 Å)", "energy_meV_per_magnetic_atom": -21}, {"order": "spins opposed in none of the Mn–Mn pairs at 4.23 Å, none at 4.75 Å, all at 4.94 Å and half at 7.61 Å", "energy_meV_per_magnetic_atom": -17.7}, {"order": "spins opposed in all of the Mn–Mn pairs at 4.23 Å, none at 4.75 Å, all at 4.94 Å and all at 7.61 Å", "energy_meV_per_magnetic_atom": -10.3}, {"order": "parallel spins", "energy_meV_per_magnetic_atom": 0}, {"order": "spins opposed in all of the Mn–Mn pairs at 4.23 Å, all at 4.75 Å, all at 4.94 Å and none at 7.61 Å", "energy_meV_per_magnetic_atom": 155}]}, "structure": {"cell": {"a": 9.172, "b": 15.201, "c": 4.755}, "sites": [["Cs", "4i", 0, 0.2998, 0], ["Mn", "4h", 0.2305, 0, 0.5], ["Cl", "2c", 0.5, 0, 0.5], ["Cl", "4g", 0.2025, 0, 0], ["Cl", "8q", 0.1989, 0.1503, 0.5]], "relaxed_in": "r²SCAN+U+rVV10 (U = 1.7 eV on Mn)", "starting_structure": "a calculated one from the Alexandria database"}, "ground_state": {"method": "r²SCAN+U+rVV10", "program": "dft", "energy_above_hull_meV_per_atom": 103}, "notes_on_the_results": {"notes": ["By their coarse meshes of k-points, the list's energies can be several meV off.", "Another structure of this formula, one from Alexandria in space group C2/m, lies 55 meV per atom below the crystal.", "Spins are opposed in all of the Mn–Mn pairs at 4.23 Å and in none at 4.75 Å. The spins form alternating (100) layers, 4.6 Å apart. The pairs that Cl bridges at over 140° are Mn–Cl–Mn at 4.75 Å (168°), all parallel; and Mn–Cl–Mn at 4.94 Å (180°), all opposed.", "This is the lowest state found from 12 collinear starts. The list's distances and energies, per Mn, are from rougher runs with fewer k-points, on the structure relaxed from parallel spins. With the full k-points, and relaxed only where that promised a gain, this state lies 22 meV per Mn below parallel spins. Relaxing this order promised next to no gain, so its structure is the one to which the parallel start relaxed. The list leaves out further states, from +0.5 up.", "The electrons with a U may settle in several states, and this is the lowest that a search found in this cell.", "The crystal comes out as a metal with its U, which suits insulators: a U favours moments, and an order of charges or orbitals that would open a gap can be missed."]}}